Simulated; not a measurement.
{"material": "amorphous SiO₂/largely crystalline HfO₂ with an oxide layer of La, at 3.6×10¹⁴ cations/cm²", "family": "thinner and thicker dipole layers between amorphous silica and largely crystalline hafnia", "design": {"dopant": "La", "codopant": null, "share": 50, "cations": 4}, "added_cations_1e14_per_cm2": {"La": 3.63}, "method": "Learned potentials made this structure. NEP89 quenched the two films, and PET-MAD relaxed them, and then, with every mass set to 25 u, melted the middle of the stack at 5000 K, held it at 3200 K for 4.5 ps, cooled it to 1400 K in 9 ps and then to 100 K, and relaxed it. r²SCAN at 500 eV (PAW, Γ point, dipole correction) then relaxed it for up to 12 steps, towards 0.12 eV/Å. Atoms tagged 0 stayed where the potentials put them, and those tagged 2 moved as one body. The undoped stacks' and crystalline oxides' values were calculated beforehand in the DFT code, with the same PAW files. A threshold shift is the vacuum step of a blank, which is the same stack with a layer of HfO₂, less this stack's. The blank's layer has as many cations as this one. What HSE06 adds to the blank is taken from a blank with eight. No cell was tested for whether bonds still join the silica to the hafnia.", "check_against_measurements": "At this dose the method failed its check. With La, Al and Y, mean shifts from the blank were 0.165 V off, where predicting no shift gives 0.166, though the three came out in the measured order. From the stack with no layer, which wasn't the check's zero, they were 0.05 V off. The measured values were interpolated or scaled from other doses, and the other elements and quantities are unchecked at this one. Measured with La alone, in other stacks: −55 mV for each 10¹⁴/cm² (Suarez-Segovia et al., IEEE Electron Device Letters), and −0.35 V from a cap of unknown dose (Sato et al., VLSI Symposium 2008).", "limits": "There is no silicon channel, gate metal or fixed charge, and the layer was put at the interface by hand. The potentials have no explicit long-range electrostatics. PET-MAD's energies favour large dipoles more than r²SCAN's do, so it probably exaggerates differences between layers. The slab's free faces can set its gap. The melt's height is fixed by an assumed volume for each oxide, which the added thickness mostly repeats.", "note": "This is one small glass. Its step scatters from glass to glass by 0.6 to 1.2 V, depending on the layer, so only the mean of many is a prediction. A state's shares are as the DFT code divides it among the atoms, and another division would give other shares.", "zero_of_the_shifts": "The blank only adds HfO₂ to HfO₂, which should shift nothing, yet its vacuum step lies 0.21 ± 0.05 V from that of the stack with no layer, for an unknown cause. So the zero of these shifts is unsure by about that much, and those from the blank were mostly more negative than the measured ones.", "threshold_shift_of_all_cells_V": {"mean": -0.358, "standard_error": 0.069, "cells": 128, "mean_from_the_stack_with_no_layer": -0.145}, "r2SCAN": {"vacuum_step_hafnia_less_silica_eV": -1.101, "slab_gap_eV": 4.091, "highest_filled_state_shares": {"O": 0.94, "Si": 0.0, "Hf": 0.05, "La": 0.0}, "lowest_empty_state_shares": {"O": 0.34, "Si": 0.02, "Hf": 0.05, "La": 0.6}, "threshold_shift_V": -0.559, "largest_force_left_eV_per_angstrom": 0.087, "dopants": {"La": {"effective_coordination_number": 4.64, "oxygen_bond_angstrom": 2.395, "share_of_its_oxygens_on_Si": 0.71, "share_of_its_oxygens_on_Hf": 0.65}}, "Si_O_Si_bridges": 38, "oxygens_on_one_Si": 20, "O_O_bonds": 0}, "structure_from_the_learned_potentials": {"cell_angstrom": [10.5, 10.5, 28.0], "elements": "O Si O O O O Si O O O Si O O O Si O O Si O Si O Si O O O Si O Si Si O Si Si O O O O Si O O O O O Si O O O O O Si Si Si Si O O O O O O O O Si O O Si Si Si O O Si O Si O O Hf O Hf Hf Hf Hf O Hf O Hf Hf O O Hf O Hf O Hf O Hf O O Hf O O O Hf O Hf O O O O O O O O O O Hf O O O O O O O O O O O Hf Hf Hf O Hf O O Hf O O O O Hf O Hf O Hf O O O La La O O La O La O O O", "tags": "0101000010011010010001010111010000100011110111101101010110111110100100111122112212211212121122221111122122211221212221111222122111121211122221211111111111", "positions_angstrom": [[2.121, 7.28, 5.237], [6.6, 8.518, 9.996], [10.264, 1.556, 7.972], [2.947, 10.359, 12.366], [2.691, 8.242, 7.726], [8.355, 8.876, 6.792], [4.831, 10.38, 6.121], [0.05, 10.174, 6.011], [4.312, 5.763, 15.334], [6.27, 8.581, 8.359], [0.687, 0.964, 6.748], [4.076, 7.534, 13.194], [1.233, 2.269, 9.963], [10.127, 7.461, 5.608], [0.657, 7.253, 11.185], [0.096, 8.623, 8.024], [5.405, 4.219, 6.387], [5.228, 5.784, 10.197], [1.073, 3.748, 7.577], [0.381, 2.865, 8.731], [3.674, 9.359, 5.542], [9.852, 4.549, 10.947], [3.021, 3.514, 5.714], [8.278, 7.058, 12.933], [0.8, 4.905, 5.253], [3.546, 1.037, 11.476], [7.775, 5.691, 15.205], [5.1, 1.871, 15.339], [0.868, 6.426, 5.821], [5.761, 4.489, 10.942], [1.425, 3.586, 6.002], [3.498, 0.993, 8.343], [4.831, 1.484, 5.647], [4.603, 10.494, 7.713], [8.035, 8.749, 10.78], [6.742, 6.724, 6.63], [9.913, 8.779, 6.562], [4.023, 2.496, 7.945], [3.414, 0.729, 9.906], [0.529, 1.659, 12.559], [5.758, 9.718, 10.703], [10.038, 6.145, 10.78], [6.857, 8.356, 6.874], [3.773, 6.207, 10.807], [1.686, 6.878, 12.369], [9.751, 3.793, 9.506], [6.173, 7.064, 10.521], [1.055, 6.288, 7.44], [3.272, 6.394, 12.348], [8.133, 0.347, 17.636], [1.317, 7.613, 8.329], [0.358, 1.85, 14.188], [0.813, 2.128, 5.598], [10.357, 8.493, 11.786], [2.126, 0.716, 7.491], [5.089, 1.297, 11.92], [6.083, 9.704, 13.442], [6.137, 9.443, 5.878], [8.752, 4.21, 12.061], [1.539, 7.514, 9.888], [6.158, 0.04, 12.046], [0.781, 4.145, 11.665], [3.247, 4.972, 13.065], [5.452, 5.758, 7.0], [8.786, 8.428, 12.227], [3.242, 7.932, 6.209], [4.287, 6.706, 6.393], [7.496, 0.952, 12.218], [4.372, 2.923, 6.402], [5.309, 5.519, 8.607], [1.339, 2.638, 11.548], [2.537, 9.632, 16.939], [9.603, 10.25, 17.161], [7.859, 5.907, 17.319], [2.584, 3.41, 20.742], [4.334, 4.824, 21.228], [2.721, 4.452, 14.891], [9.582, 3.358, 18.649], [4.334, 10.072, 21.241], [6.088, 5.936, 20.947], [4.606, 5.869, 17.229], [9.582, 3.406, 20.746], [0.834, 4.822, 21.228], [2.46, 8.534, 18.722], [9.647, 7.155, 16.873], [2.583, 0.684, 20.945], [9.46, 8.377, 18.591], [4.332, 8.698, 22.713], [0.992, 0.487, 17.171], [7.83, 3.449, 22.7], [4.208, 0.524, 17.584], [4.356, 4.553, 19.009], [9.584, 2.156, 22.33], [2.583, 8.658, 20.758], [4.33, 3.452, 22.699], [0.835, 10.07, 21.241], [9.269, 1.793, 14.539], [5.549, 2.0, 16.922], [0.579, 2.079, 18.349], [0.881, 5.926, 17.362], [4.171, 9.683, 19.045], [7.836, 4.822, 21.231], [0.833, 6.256, 22.759], [7.941, 9.94, 18.971], [4.334, 1.013, 22.758], [6.081, 3.412, 20.744], [6.081, 8.66, 20.758], [0.737, 7.345, 18.845], [7.821, 4.414, 19.078], [0.834, 1.012, 22.76], [0.836, 3.451, 22.698], [2.929, 6.932, 17.665], [2.584, 7.403, 22.337], [0.881, 4.552, 19.069], [7.839, 6.256, 22.761], [9.584, 0.679, 20.95], [6.086, 0.684, 20.947], [0.92, 9.903, 19.015], [6.205, 4.552, 17.198], [2.904, 2.479, 11.846], [8.061, 1.938, 18.117], [9.585, 5.934, 20.943], [9.582, 8.656, 20.756], [4.334, 6.257, 22.757], [6.048, 3.186, 18.613], [7.832, 10.07, 21.243], [6.084, 2.16, 22.328], [1.082, 0.647, 15.053], [2.611, 3.201, 18.627], [7.271, 0.006, 16.304], [6.124, 7.126, 16.834], [2.585, 2.161, 22.327], [2.576, 4.437, 17.038], [2.582, 5.936, 20.943], [4.013, 2.916, 14.853], [4.442, 0.353, 15.456], [7.82, 0.432, 14.35], [7.834, 1.011, 22.763], [9.585, 7.402, 22.337], [0.834, 8.698, 22.713], [6.086, 7.405, 22.339], [1.241, 5.949, 15.343], [7.829, 8.696, 22.714], [0.945, 3.328, 14.548], [9.704, 5.446, 14.199], [6.24, 7.259, 14.416], [9.662, 4.617, 17.095], [8.772, 9.458, 13.487], [2.933, 9.399, 14.277], [2.67, 1.698, 17.22], [6.669, 3.229, 12.415], [6.422, 1.987, 14.442], [4.341, 1.994, 19.045], [8.052, 7.109, 18.882]]}, "structure_after_r2SCAN": {"cell_angstrom": [10.5, 10.5, 28.0], "elements": "O Si O O O O Si O O O Si O O O Si O O Si O Si O Si O O O Si O Si Si O Si Si O O O O Si O O O O O Si O O O O O Si Si Si Si O O O O O O O O Si O O Si Si Si O O Si O Si O O Hf O Hf Hf Hf Hf O Hf O Hf Hf O O Hf O Hf O Hf O Hf O O Hf O O O Hf O Hf O O O O O O O O O O Hf O O O O O O O O O O O Hf Hf Hf O Hf O O Hf O O O O Hf O Hf O Hf O O O La La O O La O La O O O", "tags": "0101000010011010010001010111010000100011110111101101010110111110100100111122112212211212121122221111122122211221212221111222122111121211122221211111111111", "positions_angstrom": [[2.121, 7.28, 5.237], [6.596, 8.47, 9.982], [10.264, 1.556, 7.972], [2.863, 10.197, 12.276], [2.691, 8.242, 7.726], [8.355, 8.876, 6.792], [4.831, 10.38, 6.121], [0.05, 10.174, 6.011], [4.348, 5.492, 15.198], [6.27, 8.581, 8.359], [0.687, 0.964, 6.748], [4.071, 7.395, 13.18], [1.252, 2.266, 9.937], [10.127, 7.461, 5.608], [0.659, 7.23, 11.16], [0.096, 8.623, 8.024], [5.405, 4.219, 6.387], [5.224, 5.756, 10.198], [1.073, 3.748, 7.577], [0.381, 2.865, 8.731], [3.674, 9.359, 5.542], [9.855, 4.516, 10.931], [3.021, 3.514, 5.714], [8.323, 7.043, 12.898], [0.8, 4.905, 5.253], [3.496, 0.923, 11.489], [7.753, 5.462, 15.061], [5.035, 1.667, 15.183], [0.868, 6.426, 5.821], [5.712, 4.471, 10.993], [1.425, 3.586, 6.002], [3.498, 0.993, 8.343], [4.831, 1.484, 5.647], [4.603, 10.494, 7.713], [8.026, 8.733, 10.76], [6.742, 6.724, 6.63], [9.913, 8.779, 6.562], [4.023, 2.496, 7.945], [3.422, 0.719, 9.899], [0.418, 1.57, 12.468], [5.699, 9.629, 10.674], [10.05, 6.111, 10.772], [6.857, 8.356, 6.874], [3.757, 6.207, 10.751], [1.682, 6.869, 12.358], [9.737, 3.78, 9.485], [6.204, 7.01, 10.514], [1.055, 6.288, 7.44], [3.246, 6.311, 12.293], [8.113, 0.105, 17.522], [1.317, 7.613, 8.329], [0.286, 1.723, 14.103], [0.813, 2.128, 5.598], [10.366, 8.489, 11.705], [2.126, 0.716, 7.491], [5.028, 1.148, 11.986], [6.159, 9.53, 13.376], [6.137, 9.443, 5.878], [8.734, 4.18, 12.021], [1.554, 7.484, 9.878], [6.131, -0.08, 12.017], [0.761, 4.084, 11.665], [3.172, 4.859, 12.93], [5.452, 5.758, 7.0], [8.81, 8.416, 12.187], [3.242, 7.932, 6.209], [4.287, 6.706, 6.393], [7.475, 0.825, 12.138], [4.372, 2.923, 6.402], [5.309, 5.519, 8.607], [1.298, 2.564, 11.534], [2.504, 9.371, 16.77], [9.568, 10.03, 16.992], [7.86, 5.657, 17.168], [2.594, 3.13, 20.583], [4.344, 4.544, 21.069], [2.716, 4.256, 14.745], [9.587, 3.125, 18.492], [4.344, 9.792, 21.082], [6.099, 5.656, 20.788], [4.627, 5.618, 17.086], [9.593, 3.126, 20.587], [0.844, 4.542, 21.069], [2.462, 8.286, 18.562], [9.665, 6.935, 16.685], [2.594, 0.404, 20.786], [9.472, 8.126, 18.418], [4.343, 8.418, 22.554], [0.976, 0.25, 17.042], [7.84, 3.169, 22.541], [4.233, 0.27, 17.434], [4.36, 4.278, 18.847], [9.595, 1.876, 22.17], [2.593, 8.378, 20.599], [4.341, 3.172, 22.539], [0.845, 9.79, 21.082], [9.21, 1.694, 14.498], [5.479, 1.828, 16.759], [0.566, 1.833, 18.199], [0.914, 5.679, 17.242], [4.168, 9.415, 18.884], [7.846, 4.542, 21.072], [0.844, 5.976, 22.599], [7.952, 9.683, 18.842], [4.345, 0.733, 22.599], [6.091, 3.132, 20.585], [6.092, 8.38, 20.599], [0.739, 7.091, 18.695], [7.834, 4.164, 18.924], [0.845, 0.732, 22.6], [0.847, 3.171, 22.539], [2.952, 6.666, 17.558], [2.595, 7.123, 22.178], [0.892, 4.289, 18.92], [7.85, 5.976, 22.602], [9.594, 0.399, 20.791], [6.096, 0.404, 20.788], [0.903, 9.641, 18.856], [6.224, 4.321, 17.061], [2.838, 2.345, 11.9], [8.047, 1.694, 17.992], [9.596, 5.654, 20.784], [9.592, 8.376, 20.597], [4.344, 5.977, 22.598], [6.054, 2.934, 18.461], [7.843, 9.79, 21.084], [6.095, 1.88, 22.169], [1.015, 0.502, 14.94], [2.626, 2.937, 18.475], [7.192, -0.204, 16.224], [6.119, 6.9, 16.7], [2.595, 1.881, 22.168], [2.569, 4.179, 16.888], [2.593, 5.656, 20.783], [3.936, 2.682, 14.68], [4.407, 0.141, 15.3], [7.799, 0.294, 14.31], [7.845, 0.731, 22.604], [9.596, 7.122, 22.178], [0.845, 8.418, 22.554], [6.096, 7.125, 22.18], [1.298, 5.795, 15.237], [7.84, 8.416, 22.555], [0.91, 3.184, 14.457], [9.746, 5.376, 14.145], [6.238, 7.08, 14.3], [9.678, 4.398, 16.943], [8.881, 9.428, 13.456], [2.767, 9.2, 14.177], [2.671, 1.416, 17.116], [6.71, 3.089, 12.333], [6.391, 1.834, 14.344], [4.372, 1.711, 18.914], [8.074, 6.858, 18.717]]}, "run_times": ["melt and quench of 2 cells with the learned potential PET-MAD, 64 runs (154 atoms): 1,943 to 4,357 s each on 4 vCPUs (AMD EPYC, Intel Xeon).", "r²SCAN relaxation, 128 runs (154 atoms): 103 to 865 s each on 16 vCPUs (AMD EPYC, Intel Xeon).", "HSE06 single point, 4 runs (154 atoms): 361 to 417 s each on 16 vCPUs (AMD EPYC)."]}